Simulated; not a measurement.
{"formula": "Na", "space_group": "Im-3m", "property": "sound speeds, the Debye temperature, and rough estimates of the thermal conductivity", "method": {"name": "Christoffel's equation for sound, starting from the crystal as relaxed in vdW-DF3-opt2", "program": "VASP 6.6.1", "run_in": "vdW-DF3-opt2", "by_quantity": ["Debye temperature, longitudinal speed of sound, transverse speed of sound: vdW-DF3-opt2, from the elastic constants"], "in_general": "The elastic constants, from strained cells in the ground state's own method, give the speeds and the Debye temperature. Cahill's model gives the conductivity of a glass, and Slack's formula a rough one for the crystal, with no scattering calculated and the anharmonicity guessed from Poisson's ratio. In our test on 51 measured crystals, with r²SCAN's elastic constants, Slack's was typically off by a factor of 2.6, either way. The ground state's own program gives the stresses. Our own scripts fit the elastic constants to them, and apply the published formulas."}, "structure": {"cell": {"a": 4.151}, "sites": [["Na", "2a", 0, 0, 0]], "relaxed_in": "vdW-DF3-opt2", "starting_structure": "a measured one from the Crystallography Open Database"}, "values": {"longitudinal_sound_speed_of_a_polycrystal_in_km/s": 3.33, "shear_sound_speed_of_a_polycrystal_in_km/s": 1.62, "Debye_mean_of_the_sound_speeds_in_km/s": 1.67, "highest_sound_speed_in_any_direction_in_km/s": 3.94, "lowest_sound_speed_in_any_direction_in_km/s": 0.81, "acoustic_impedance_of_a_polycrystal_in_MRayl": 3.6, "Debye_temperature_from_the_elastic_constants_in_K": 151, "least_lattice_thermal_conductivity_at_300_K_by_Cahill's_model_in_W/(m_K)": 0.33, "lattice_thermal_conductivity_at_300_K_by_Slack's_formula_in_W/(m_K)": null}, "notes_on_the_results": {"notes": ["Sound, from the elastic constants by VASP's vdW-DF3-opt2: in a polycrystal 3.33 km/s lengthwise and 1.62 in shear, from a bulk modulus of 8.1 GPa, a shear modulus of 2.8 GPa and a density of 1.07 g/cm³. Its acoustic impedance is 3.6 MRayl.", "The three waves' speeds in km/s are 2.90, 2.45 and 2.45 along a. Over all directions they range from 0.81 to 3.94.", "Debye temperature: 151 K, from a mean speed of 1.67 km/s, which is over the single crystal's directions and weights the slowest waves most.", "Cahill's model gives 0.33 W/(m K) at 300 K for the conductivity that its lattice would have as a glass, which is roughly the least that it could have.", "In vdW-DF3-opt2 it is a metal, whose electrons carry and scatter heat, so Slack's estimate is left out."]}, "run_times": {"this_calculation": ["The learned potential PET-OMat, finite-difference Hessian to precondition DFT's relaxation, 2 runs (1 atom): 1 s each on 4 vCPUs (Intel Xeon).", "VASP, vdW-DF3-opt2 relaxation in a fixed cell for the elastic constants, 2 runs (1 atom, 23×23×23 k-mesh, 1 step): 2.5 to 2.8 min each on 4 vCPUs (Intel Xeon).", "Together these used 21 vCPU-minutes."]}}